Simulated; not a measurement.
{"series": "recombinative desorption, as the crystal changes (reaction: Cl* + H* → HCl(g); face: (001)-2×1; cover of the other sites: H; site: neighbouring atoms of two dimers in one row; strain: strained by +1.5% in its plane)", "what_changes": "the crystal", "about": "These values are gathered from the members' own records, and the series may have further members that aren't given here. A pair of members is compared in the methods that have both. The methods disagree on it if two put it in opposite orders, each by more than any stated margin, and it's otherwise too close to tell if one is within that margin. Signs are counted likewise. A percentage is null where the mean size is within the margin. Agreement between methods doesn't show that they're right.", "quantities": [{"quantity": "the largest rise on the whole way from the reactants to the products, any desorption included, in eV", "methods_and_checks": [{"for": ["Ge, at neighbouring atoms of two dimers in one row (Ge–Cl and Ge–H)"], "about": "Plane-wave PAW DFT on slabs in the DFT code, with no zero-point terms. A learned potential proposed the structures, r²SCAN+rVV10 converged them, and any other method is a single point on those. This sort of step missed our check against measurements. Against 6 measured barriers to the desorption of H₂ from Si, Ge and diamond, and of HCl and HBr from Ge, with zero-point terms added and the lowest of our mechanisms for each, r²SCAN+rVV10 was off by 0.33 eV on average (15% of their mean size), and too high in 4. On the same structures the error was 0.34 eV (15%) in HSE06-D3(BJ), 0.43 eV (19%) in rev-vdW-DF2, 0.49 eV (21%) in RPBE. Of 8 differences over 0.3 eV between those cases, r²SCAN+rVV10 had the right sign in 8, and was off by 0.63 eV (39%) on average. Most of the references rest on desorption peaks with an assumed prefactor, and are uncertain by about 15%. The largest misses, on diamond, are each for one mechanism. RPBE has no dispersion term, so can put a state that dispersion binds, as it does a large adsorbed molecule, far too high. The methods' agreement is therefore also counted without it. A value “on a cluster” is a hybrid's on the slab, corrected to the named method on a cluster that is cut from it, and so isn't independent of that hybrid's."}, {"for": ["Si, at neighbouring atoms of two dimers in one row (Si–Cl and Si–H)"], "about": "Plane-wave PAW DFT on slabs in the DFT code, with no zero-point terms. A learned potential proposed the structures, r²SCAN+rVV10 converged them, and any other method is a single point on those. This sort of step missed our check against measurements. Against 6 measured barriers to the desorption of H₂ from Si, Ge and diamond, and of HCl and HBr from Ge, with zero-point terms added and the lowest of our mechanisms for each, r²SCAN+rVV10 was off by 0.33 eV on average (15% of their mean size), and too high in 4. On the same structures the error was 0.34 eV (15%) in HSE06-D3(BJ), 0.43 eV (19%) in rev-vdW-DF2, 0.49 eV (21%) in RPBE. Of 8 differences over 0.3 eV between those cases, r²SCAN+rVV10 had the right sign in 8, and was off by 0.63 eV (39%) on average. Most of the references rest on desorption peaks with an assumed prefactor, and are uncertain by about 15%. The largest misses, on diamond, are each for one mechanism. RPBE has no dispersion term, so can put a state that dispersion binds, as it does a large adsorbed molecule, far too high. The methods' agreement is therefore also counted without it."}], "members": [{"member": "Ge, at neighbouring atoms of two dimers in one row (Ge–Cl and Ge–H)", "note": "No saddle was found.", "r²SCAN+rVV10": 2.36, "HSE06-D3(BJ)": 2.35, "rev-vdW-DF2": 1.92, "RPBE": 1.66, "ωB97M-V on a cluster": 2.46}, {"member": "Si, at neighbouring atoms of two dimers in one row (Si–Cl and Si–H)", "note": "Its own record lists a doubt.", "r²SCAN+rVV10": 3.13, "HSE06-D3(BJ)": 3.12, "rev-vdW-DF2": 3.08, "RPBE": 2.83}], "agreement": {"margin": 0.03, "all methods but RPBE and ωB97M-V on a cluster": {"on_each_member's_sign": {"agree": 2, "disagree": 0}, "on_each_pair's_order": {"agree": 1, "disagree": 0}}, "all methods": {"on_each_member's_sign": {"agree": 2, "disagree": 0}, "on_each_pair's_order": {"agree": 1, "disagree": 0}}, "HSE06-D3(BJ) against r²SCAN+rVV10": {"on_each_member's_sign": {"agree": 2, "disagree": 0}, "on_each_pair's_order": {"agree": 1, "disagree": 0}, "mean_difference": -0.01, "mean_absolute_difference_as_percent_of_the_mean_size": 0.4, "mean_absolute_difference_in_changes_between_members_as_percent_of_their_mean_size": 0.0}, "rev-vdW-DF2 against r²SCAN+rVV10": {"on_each_member's_sign": {"agree": 2, "disagree": 0}, "on_each_pair's_order": {"agree": 1, "disagree": 0}, "mean_difference": -0.245, "mean_absolute_difference_as_percent_of_the_mean_size": 8.9, "mean_absolute_difference_in_changes_between_members_as_percent_of_their_mean_size": 50.6}, "RPBE against r²SCAN+rVV10": {"on_each_member's_sign": {"agree": 2, "disagree": 0}, "on_each_pair's_order": {"agree": 1, "disagree": 0}, "mean_difference": -0.5, "mean_absolute_difference_as_percent_of_the_mean_size": 18.2, "mean_absolute_difference_in_changes_between_members_as_percent_of_their_mean_size": 51.9}}}, {"quantity": "the reaction energy, in eV", "methods_and_checks": [{"for": ["Ge, at neighbouring atoms of two dimers in one row (Ge–Cl and Ge–H)"], "about": "Plane-wave PAW DFT on slabs in the DFT code, with no zero-point terms. A learned potential proposed the structures, r²SCAN+rVV10 converged them, and any other method is a single point on those. This sort of step missed our check against measurements. Against 6 measured barriers to the desorption of H₂ from Si, Ge and diamond, and of HCl and HBr from Ge, with zero-point terms added and the lowest of our mechanisms for each, r²SCAN+rVV10 was off by 0.33 eV on average (15% of their mean size), and too high in 4. On the same structures the error was 0.34 eV (15%) in HSE06-D3(BJ), 0.43 eV (19%) in rev-vdW-DF2, 0.49 eV (21%) in RPBE. Of 8 differences over 0.3 eV between those cases, r²SCAN+rVV10 had the right sign in 8, and was off by 0.63 eV (39%) on average. Most of the references rest on desorption peaks with an assumed prefactor, and are uncertain by about 15%. The largest misses, on diamond, are each for one mechanism. RPBE has no dispersion term, so can put a state that dispersion binds, as it does a large adsorbed molecule, far too high. The methods' agreement is therefore also counted without it. A value “on a cluster” is a hybrid's on the slab, corrected to the named method on a cluster that is cut from it, and so isn't independent of that hybrid's."}, {"for": ["Si, at neighbouring atoms of two dimers in one row (Si–Cl and Si–H)"], "about": "Plane-wave PAW DFT on slabs in the DFT code, with no zero-point terms. A learned potential proposed the structures, r²SCAN+rVV10 converged them, and any other method is a single point on those. This sort of step missed our check against measurements. Against 6 measured barriers to the desorption of H₂ from Si, Ge and diamond, and of HCl and HBr from Ge, with zero-point terms added and the lowest of our mechanisms for each, r²SCAN+rVV10 was off by 0.33 eV on average (15% of their mean size), and too high in 4. On the same structures the error was 0.34 eV (15%) in HSE06-D3(BJ), 0.43 eV (19%) in rev-vdW-DF2, 0.49 eV (21%) in RPBE. Of 8 differences over 0.3 eV between those cases, r²SCAN+rVV10 had the right sign in 8, and was off by 0.63 eV (39%) on average. Most of the references rest on desorption peaks with an assumed prefactor, and are uncertain by about 15%. The largest misses, on diamond, are each for one mechanism. RPBE has no dispersion term, so can put a state that dispersion binds, as it does a large adsorbed molecule, far too high. The methods' agreement is therefore also counted without it."}], "members": [{"member": "Ge, at neighbouring atoms of two dimers in one row (Ge–Cl and Ge–H)", "r²SCAN+rVV10": 2.36, "HSE06-D3(BJ)": 2.35, "rev-vdW-DF2": 1.92, "RPBE": 1.66, "ωB97M-V on a cluster": 2.46}, {"member": "Si, at neighbouring atoms of two dimers in one row (Si–Cl and Si–H)", "note": "Its own record lists a doubt.", "r²SCAN+rVV10": 3.13, "HSE06-D3(BJ)": 3.12, "rev-vdW-DF2": 3.08, "RPBE": 2.73}], "agreement": {"margin": 0.03, "all methods but RPBE and ωB97M-V on a cluster": {"on_each_member's_sign": {"agree": 2, "disagree": 0}, "on_each_pair's_order": {"agree": 1, "disagree": 0}}, "all methods": {"on_each_member's_sign": {"agree": 2, "disagree": 0}, "on_each_pair's_order": {"agree": 1, "disagree": 0}}, "HSE06-D3(BJ) against r²SCAN+rVV10": {"on_each_member's_sign": {"agree": 2, "disagree": 0}, "on_each_pair's_order": {"agree": 1, "disagree": 0}, "mean_difference": -0.01, "mean_absolute_difference_as_percent_of_the_mean_size": 0.4, "mean_absolute_difference_in_changes_between_members_as_percent_of_their_mean_size": 0.0}, "rev-vdW-DF2 against r²SCAN+rVV10": {"on_each_member's_sign": {"agree": 2, "disagree": 0}, "on_each_pair's_order": {"agree": 1, "disagree": 0}, "mean_difference": -0.245, "mean_absolute_difference_as_percent_of_the_mean_size": 8.9, "mean_absolute_difference_in_changes_between_members_as_percent_of_their_mean_size": 50.6}, "RPBE against r²SCAN+rVV10": {"on_each_member's_sign": {"agree": 2, "disagree": 0}, "on_each_pair's_order": {"agree": 1, "disagree": 0}, "mean_difference": -0.55, "mean_absolute_difference_as_percent_of_the_mean_size": 20.0, "mean_absolute_difference_in_changes_between_members_as_percent_of_their_mean_size": 39.0}}}]}